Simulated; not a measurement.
{"formula": "C14H16Ag2F6N6O8S2", "space_group": "C2/m", "property": "band gap", "method": {"name": "HSE06, without phonons or spin–orbit coupling, but for the values that name the coupling", "program": "dft", "known_error": "In our tests on 80 compounds of Cu or Ag, HSE06 missed the measured gap by 0.35 eV on average, and was usually too narrow."}, "notes": ["Coordinates of k are in the reciprocal axes of the conventional cell."], "structure": {"cell": {"a": 18.407, "b": 7.132, "c": 8.982, "beta": 99.8}, "sites": [["Ag", "4i", 0.173, 0, 0.3019], ["C", "4i", -0.0031, 0, 0.8507], ["C", "4i", 0.0639, 0, 0.9485], ["C", "4i", 0.3668, 0, 0.0829], ["C", "8j", 0.1167, 0.403, 0.3247], ["C", "8j", 0.242, 0.4028, 0.3416], ["O", "4i", 0.0853, 0, 0.5062], ["O", "4i", 0.3207, 0, 0.3401], ["O", "8j", 0.0657, 0.3283, 0.6777], ["N", "4i", 0.067, 0, 0.0978], ["N", "8j", 0.1793, 0.3057, 0.3314], ["H", "4i", -0.0063, 0, 0.729], ["H", "4i", 0.1156, 0, 0.906], ["H", "8j", 0.0655, 0.326, 0.3191], ["H", "8j", 0.0744, 0.1092, 0.5633], ["H", "8j", 0.2073, 0.1764, 0.6505], ["S", "4i", 0.3918, 0, 0.2907], ["F", "4i", 0.4273, 0, 0.019], ["F", "8j", 0.1734, 0.3482, 0.965]], "relaxed_in": "r²SCAN+rVV10", "starting_structure": "a measured one from the Crystallography Open Database"}, "values": {"band_gap_eV": 2.88, "gap_type": "indirect", "valence_top_at": "zone-boundary point k = (1, 0, −0.5)", "conduction_bottom_at": "zone-boundary point k = (1, 0, 0)", "least_direct_gap_eV": 2.91, "least_direct_gap_at": "Γ", "band_gap_with_spin_orbit_eV": 2.87}, "ground_state": {"method": "r²SCAN+rVV10", "program": "dft", "energy_above_hull_meV_per_atom": 299, "band_gap_eV": 1.72, "magnetic_order": "none"}, "notes_on_the_results": {"notes": ["The gap with spin–orbit coupling is HSE06's, less the 0.01 eV that the coupling takes from the gap in r²SCAN on this structure.", "The remaining notes are on the crystal's structure and ground state.", "Its volume ends 8% smaller than in the measured structure from which it began. The calculation leaves out thermal and zero-point expansion."]}, "run_times": {"this_property": ["HSE06 single point with band energies (54 atoms, 30 k-points, bands at 5 k-points): 57 s on 32 vCPUs (AMD EPYC).", "r²SCAN single point, 2 runs (54 atoms): 12 s (24 k-points) and 19 s (72 k-points) on 16 vCPUs (AMD EPYC).", "r²SCAN single point with band energies, 2 runs (54 atoms, 24 k-points): 18 s (bands at 29 k-points) and 24 s (bands at 51 k-points) on 16 vCPUs (AMD EPYC).", "r²SCAN+SOC single point with band energies (54 atoms, 24 k-points, with a search for the band edges over many further k-points): 40 s on 16 vCPUs (AMD EPYC).", "Together these used 61 vCPU-minutes.", "Of these, the runs added for a study of the band edges with spin–orbit coupling (methods run: r²SCAN, r²SCAN+SOC) used 30 vCPU-minutes.", "A calculation may also rest on runs that weren't added for it."]}}